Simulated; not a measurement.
{"formula": "Ba2Pd", "space_group": "I4_1/amd", "property": "electric field gradients and quadrupole couplings", "method": {"name": "r²SCAN", "program": "our DFT code", "known_error": "In our tests on 74 crystals, 83 quadrupole couplings of various elements lay typically 10% from the measured ones, and within 25% four times in five, though small ones can be far off."}, "notes": ["The gradients are for atoms at rest. Vzz is the tensor's principal value of largest size. A coupling is the size of eQVzz/h, for the isotope's tabulated quadrupole moment Q (Stone, IAEA, INDC(NDS)-0833, 2021).", "The gradient at Pd is what is left of large parts that cancel. In our repeats of gradients over 0.3 × 10²¹ V/m² that passed our other checks, our DFT code's and VASP's sizes differed by over a quarter at 3 of 36 sites of Pd and 12 of 55 of Pt."], "caution": "Some of these results are doubtful; see the notes after them.", "structure": {"origin_choice": 2, "cell": {"a": 6.385, "c": 13.557}, "sites": [["Ba", "8e", 0, 0.25, 0.1086], ["Pd", "4a", 0, 0.75, 0.125]], "relaxed_in": "r²SCAN", "starting_structure": "a calculated one from the Alexandria database"}, "values": {"sites": {"Ba": {"Vzz_1e21_V_per_m2": 6.26, "asymmetry": 0.97, "isotope": "137Ba", "quadrupole_coupling_size_MHz": 35.7, "highest_NQR_line_MHz": 20.5}, "Pd": {"Vzz_1e21_V_per_m2": 0.48, "asymmetry": 0.0, "isotope": "105Pd", "quadrupole_coupling_size_MHz": 7.69, "highest_NQR_line_MHz": 2.31}}}, "ground_state": {"method": "r²SCAN", "program": "our DFT code", "energy_above_hull_meV_per_atom": 20, "magnetic_order": "none"}, "notes_on_the_results": {"notes": ["At Pd, a coarser mesh of k-points may change the gradient by up to a quarter, or by 0.04 × 10²¹ V/m² where it is small.", "Where the asymmetry is near 1, Vzz's sign and axis say little.", "The remaining notes are on the crystal's structure and ground state.", "The crystal lies 20 meV per atom above another structure of this formula, one from OQMD in space group R3m."]}, "run_times": {"this_property": ["Our DFT code, r²SCAN single point with electric field gradients (6 atoms, 1,600 k-points): 16 s on 16 vCPUs (Intel Xeon).", "Our DFT code, r²SCAN single point with electric field gradients (6 atoms, 800 k-points): 32 s on 4 vCPUs (Intel Xeon).", "Together these used 6.4 vCPU-minutes."]}}